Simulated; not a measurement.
{"material": "A free film of monoclinic (P2₁/c) ZrO2 with (100) faces, 6 layers of cations thick, at its crystal's own lattice, with 2 × (HCl taken up) on each face of the cell", "series": ["A free film of monoclinic (P2₁/c) ZrO2 with (100) faces, 6 layers of cations thick, at its crystal's own lattice, with both faces ended alike. What changes is the ending.", "A free film of ZrO2 with faces that come from the fluorite cube's {100}, 6 layers of cations thick, at its crystal's own lattice, with 2 × (HCl taken up) on each face of the cell. What changes is the phase and its face.", "A free film of a compound in the phase monoclinic (P2₁/c) with (100) faces, 6 layers of cations thick, at its crystal's own lattice, with 2 × (HCl taken up) on each face of the cell. What changes is the compound.", "A free film of monoclinic (P2₁/c) ZrO2 with (100) faces, 6 layers of cations thick, at its crystal's own lattice, with n × (HCl taken up) on each face of the cell. What changes is the number n."], "method": "Plane-wave PAW DFT in VASP 6.6.1, with static nuclei and a 600 eV cutoff, on a neutral periodic film of Zr12O24Cl4H4 with 14 Å of vacuum and a dipole correction. It was cut from the crystal's r²SCAN+rVV10 structure (indexed on a cell of 5.130, 5.234 and 5.291 Å at 90.0°, 99.1° and 90.0°), with a face of 5.234 × 5.291 Å at 90.0°. Energies are on a 2×2 k-mesh that is shifted off Γ. Levels are on a 2×2 one with Γ, which can miss a band's edge, and so are HSE06's energies, as differences from r²SCAN+rVV10's. One-shot HSE06 is HSE06's energy and levels on r²SCAN+rVV10's orbitals, without self-consistency. There is no vibrational energy, substrate or electrode. The learned potential PET-MAD, with an electrostatic term of ours, relaxed 483 arrangements of a face on 1 cut of the crystal, with the inside held, and then 17 whole films. With its steps, r²SCAN+rVV10 relaxed 1 structure. No larger cell was searched, and no other phase unless the film fell into it. Every atom was free, with no symmetry. The other functionals' values are single points on that structure and on its crystal's. By our own marks, a film keeps its phase if at most a twentieth of its middle layers' bonds break, as few are new, and as vectors they lie within 0.42 Å of the crystal's on average. A bond that moves by over 1.2 Å counts as broken.", "known_errors": ["We have no measured energy for this sort of ending.", "The crystals' ionisation energies in HSE06, one-shot or self-consistent, against 9 from photoemission on oxides and GaN: 7% off on average (our mark is 10%), and 3 are too large in size; the changes between them are 71% off (mark 50%), and 24 of 27 go the right way. This missed our marks.", "A search with twice the effort, from another seed, found a lower form, by over 0.02 J/m², in 3 of 34 films with an ending or moved ions that keep their phase. The largest gain was 0.09 J/m², or 8% of their mean surface energy.", "The records give the forms so found, but a film with no such start may have missed as much.", "With hydrogen on the faces, the levels depend on which of several nearly tied arrangements is lowest. In 33 of our first 94 watered films with several forms, those within 0.1 eV of each other differed by over 0.5 eV in the vacuum's step, and by up to 1.9 eV, or 30% of an ionisation energy.", "In PBEsol, Quantum ESPRESSO's energies for each area differ from VASP's by 1.1% on average, in 82 of our bare films.", "On average over the 319 of our bare ZrO2 films that had both, one-shot HSE06 differs from self-consistent HSE06 by 0.2% in the energy for each area, +0.05 eV (+0.6%) in the ionisation energy and +0.12 eV (+2.4%) in the gap."], "thickness_at_the_crystal's_density_nm": 1.52, "r²SCAN+rVV10_phase": "Of the 40 bonds that its middle has as cut, it has broken 0, and it has made 0 new. As vectors they lie 0.02 Å from the crystal's. The coordination there is 6.7. So it keeps its phase.", "energies": {"about": "The film's energy over that of its crystal and the gases, for the area of its two faces, so it's their mean. The cell takes up 4 HCl, as free molecules at 0 K.", "surface_energy_J_per_m2": {"r²SCAN+rVV10": -0.238, "r²SCAN": -0.204, "PBEsol": -0.213, "LDA": -0.457, "one-shot HSE06": -0.105, "HSE06": -0.109}, "the_compound's_usual_phase": "monoclinic (P2₁/c)", "the_film's_energy_over_that_phase's_crystal_and_the_gases_meV_per_cation": {"r²SCAN+rVV10": -68.4, "r²SCAN": -58.8, "PBEsol": -61.4, "LDA": -131.5, "one-shot HSE06": -30.3, "HSE06": -31.4}, "coverage": "7.22 × (HCl taken up) per nm²", "energy_of_the_change_from_the_bare_film_eV": {"for": "each (HCl taken up)", "r²SCAN+rVV10": -1.891, "r²SCAN": -1.672, "PBEsol": -1.564, "LDA": -1.966, "one-shot HSE06": -1.496, "HSE06": -1.498, "methods_agree_on_the_sign": "yes"}}, "r²SCAN+rVV10_stress": {"about": "The film's stress beyond its crystal's, as the mean of its two faces. It's positive where a face would shrink, and x is along the cell's first axis.", "surface_stress_N_per_m": {"xx": -2.57, "yy": 0.84, "xy": 0.0}}, "levels_eV": {"the_top's_vacuum_over_the_bottom's": {"r²SCAN+rVV10": 0.0, "r²SCAN": 0.0, "PBEsol": 0.0, "LDA": 0.0, "HSE06": 0.0}, "about_the_edges": "Against the vacuum beside each face. The film's own edges are its last filled and first empty levels, wherever in the film they lie. The crystal's edges are those of the bulk, placed by the mean potential at the middle layers' cations, so they leave out surface states and confinement.", "the_film's_own_edges": {"r²SCAN+rVV10": {"top": {"ionisation_energy": 8.01, "electron_affinity": 4.37}, "bottom": {"ionisation_energy": 8.01, "electron_affinity": 4.36}, "gap": 3.64}, "one-shot HSE06": {"top": {"ionisation_energy": 8.64, "electron_affinity": 3.92}, "bottom": {"ionisation_energy": 8.64, "electron_affinity": 3.92}, "gap": 4.72}, "HSE06": {"top": {"ionisation_energy": 8.6, "electron_affinity": 4.04}, "bottom": {"ionisation_energy": 8.6, "electron_affinity": 4.04}, "gap": 4.56}}, "the_crystal's_edges": {"r²SCAN+rVV10": {"top": {"ionisation_energy": 8.64, "electron_affinity": 4.5}, "bottom": {"ionisation_energy": 8.64, "electron_affinity": 4.5}, "gap": 4.14}, "one-shot HSE06": {"top": {"ionisation_energy": 9.38, "electron_affinity": 4.06}, "bottom": {"ionisation_energy": 9.38, "electron_affinity": 4.06}, "gap": 5.32}, "HSE06": {"top": {"ionisation_energy": 9.41, "electron_affinity": 4.18}, "bottom": {"ionisation_energy": 9.41, "electron_affinity": 4.18}, "gap": 5.22}}, "change_in_the_crystal's_ionisation_energy_from_the_bare_film_as_the_faces'_mean": {"r²SCAN+rVV10": 0.86, "one-shot HSE06": 0.87, "HSE06": 0.89, "methods_agree_on_the_sign": "yes"}, "a_triplet's_energy_over_this_state_in_r²SCAN+rVV10": "about 4.4. "}, "r²SCAN+rVV10_structure": {"about": "Coordinations are Hoppe's effective ones, with their weighted bond lengths. An anion's charge is Bader's, with its hydrogens'. A face's anions are those down to 1.2 Å under its outer layer of cations.", "space_group_within_0.05_A": "P2_1/c", "its_cut_leaves_two_like_faces": true, "the_crystal": {"coordination": 6.7, "bond_A": 2.143, "bader_charge_e": 2.67, "anions": ["4 O on 3 cations at 2.10 Å, -1.31 e", "4 O on 4 cations at 2.21 Å, -1.36 e"]}, "layers_of_cations_from_the_top": {"coordination": [6.6, 6.8, 6.7, 6.7, 6.8, 6.7], "bond_A": [2.23, 2.145, 2.144, 2.144, 2.145, 2.23], "bader_charge_e": [2.63, 2.68, 2.67, 2.67, 2.68, 2.63]}, "spacings_between_them_A": [2.249, 2.8, 2.263, 2.8, 2.25], "their_changes_from_the_crystal's_percent": [-0.6, 0.0, 0.0, -0.1, -0.6], "each_face's_anions_and_any_foreign_ones_inside": {"top": ["2 Cl on 1 cation at 2.41 Å, -0.63 e", "2 O on 4 cations at 2.19 Å, -1.35 e", "2 OH on 2 cations at 2.16 Å, -0.67 e"], "bottom": ["2 Cl on 1 cation at 2.41 Å, -0.63 e", "2 O on 4 cations at 2.19 Å, -1.35 e", "2 OH on 2 cations at 2.16 Å, -0.67 e"]}, "cell_A": [[5.234, 0.0, 0.0], [0.0, 5.291, 0.0], [0.0, 0.0, 31.0]], "fractional_positions": {"Cl": "0.0740 0.6736 0.7735; 0.4283 0.1736 0.7735; 0.5738 0.1335 0.2265; 0.9282 0.6334 0.2265", "H": "0.9441 0.1798 0.7536; 0.5578 0.6801 0.7535; 0.0579 0.1270 0.2464; 0.4438 0.6273 0.2464", "O": "0.8957 0.1431 0.7241; 0.6066 0.6432 0.7240; 0.2658 0.0049 0.6712; 0.2368 0.5049 0.6712; 0.7592 0.4938 0.6548; 0.7435 0.9939 0.6548; 0.1550 0.8979 0.5940; 0.3479 0.3979 0.5940; 0.6554 0.7554 0.5693; 0.8477 0.2554 0.5693; 0.2428 0.6637 0.5085; 0.2603 0.1637 0.5085; 0.7429 0.1417 0.4915; 0.7601 0.6417 0.4915; 0.1552 0.0502 0.4307; 0.3475 0.5503 0.4307; 0.6548 0.9081 0.4059; 0.8480 0.4081 0.4059; 0.2433 0.8122 0.3452; 0.2590 0.3123 0.3452; 0.7366 0.3011 0.3288; 0.7656 0.8011 0.3287; 0.1065 0.1635 0.2759; 0.3954 0.6635 0.2759", "Zr": "0.9669 0.7587 0.6994; 0.5357 0.2587 0.6994; 0.0398 0.2428 0.6268; 0.4633 0.7428 0.6268; 0.5418 0.4088 0.5365; 0.9614 0.9088 0.5365; 0.4613 0.8965 0.4635; 0.0418 0.3965 0.4635; 0.9630 0.0631 0.3732; 0.5397 0.5630 0.3731; 0.4665 0.0474 0.3006; 0.0355 0.5473 0.3006"}}, "run_times": ["a crystal's r²SCAN+rVV10 relaxation in VASP, with steps from PET-MAD (12 atoms): 274 s on 16 vCPUs (AMD EPYC).", "a search of the faces with the learned potential PET-MAD, 5 runs (36 to 44 atoms): 123 to 289 s each on 16 vCPUs (AMD EPYC, Intel Xeon).", "a film's r²SCAN+rVV10 relaxation in VASP, with steps from PET-MAD, 3 runs (36 to 44 atoms): 450 to 1,826 s each on 16 vCPUs (AMD EPYC, Intel Xeon).", "relaxations with the learned potential PET-MAD, 2 runs (36 to 44 atoms): 18 to 43 s each on 8 vCPUs (AMD EPYC).", "a film's single points in VASP, in r²SCAN+rVV10, r²SCAN, PBEsol and the LDA, with Bader's charges by critic2, 2 runs (36 to 44 atoms): 609 to 786 s each on 16 vCPUs (AMD EPYC).", "a film's r²SCAN+rVV10 single point in VASP, as a triplet (44 atoms): 4,183 s on 16 vCPUs (AMD EPYC).", "a film's one-shot HSE06 single point in VASP, after one in r²SCAN+rVV10, 2 runs (36 to 44 atoms): 437 to 445 s each on 16 vCPUs (AMD EPYC, Intel Xeon).", "a film's HSE06 single point in VASP, after one in r²SCAN+rVV10, 2 runs (36 to 44 atoms): 2,737 to 3,544 s each on 32 vCPUs (AMD EPYC).", "a crystal's single points in VASP, in r²SCAN+rVV10, r²SCAN, PBEsol and the LDA, with Bader's charges by critic2 (12 atoms): 187 s on 8 vCPUs (AMD EPYC).", "a crystal's one-shot HSE06 single point in VASP, after one in r²SCAN+rVV10, 2 runs (12 atoms): 177 to 197 s each on 8 vCPUs (AMD EPYC).", "a crystal's HSE06 single point in VASP, after one in r²SCAN+rVV10 (12 atoms): 854 s on 16 vCPUs (AMD EPYC).", "a crystal's single points in VASP, in r²SCAN+rVV10, r²SCAN, PBEsol and the LDA, with Bader's charges by critic2 (12 atoms): 179 s on 16 vCPUs (AMD EPYC).", "a crystal's HSE06 single point in VASP, after one in r²SCAN+rVV10 (12 atoms): 1,148 s on 32 vCPUs (AMD EPYC).", "a molecule's r²SCAN+rVV10 relaxation in VASP, and its single points in the other functionals (2 atoms): 239 s on 16 vCPUs (AMD EPYC)."]}